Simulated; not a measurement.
{"formula": "KTl2CdCl5", "space_group": "Immm", "property": "refractive index and optical absorption", "method": {"name": "r²SCAN+rVV10 by independent particles, moved to HSE06's gap, without excitons, local fields, phonons or spin–orbit coupling", "program": "dft", "known_error": "In our tests on 54 crystals with direct gaps over 1.2 eV, it missed the refractive index measured below the gap by 3% on average, while Abbe numbers were about a quarter too high, and absorption near the edge was often only half the measured."}, "notes": ["If p, d or f levels of Tl form a band edge, spin–orbit coupling mixes them, which can shrink the spread between polarisations.", "The onsets rest on HSE06's gap, which is too narrow in such halides, and leave out excitons, which lower a real edge and so take back part of that error. In our tests on five, that gap lay from 1.5 eV under the measured edge of absorption to 0.3 above it.", "In our tests on five halides of Tl or Pb, HSE06's gap with the coupling was 0.4 to 1.0 eV narrower than the measured one.", "Coordinates of k are in the reciprocal axes of the conventional cell.", "The remaining notes are on the crystal's structure and ground state.", "Without spin–orbit coupling, the gap in r²SCAN+rVV10 of a halide of Tl or Pb is typically about 10% too narrow.", "With spin–orbit coupling a gap in r²SCAN+rVV10 is usually too narrow, so it needn't be nearer the real one than the gap without."], "caution": "Some of these results are doubtful; see the notes after them.", "structure": {"cell": {"a": 5.019, "b": 7.239, "c": 15.16}, "sites": [["K", "2a", 0, 0, 0], ["Tl", "4j", 0.5, 0, 0.2931], ["Cd", "2c", 0.5, 0.5, 0], ["Cl", "2d", 0.5, 0, 0.5], ["Cl", "8l", 0, 0.2536, 0.3762]], "relaxed_in": "r²SCAN+rVV10", "starting_structure": "a calculated one from the Alexandria database"}, "values": {"refractive_index_at_long_wavelengths": 1.87, "electronic_permittivity": 3.48, "refractive_index_at_589_nm": 1.92, "refractive_index_at_589_nm_by_polarisation": {"along a": 1.89, "along b": 1.89, "along c": 1.97}, "birefringence_at_long_wavelengths": 0.074, "birefringence_at_589_nm": 0.084, "abbe_number": 24, "onset_of_direct_absorption_at_1_per_μm_eV": 4.19, "onset_above_band_gap_eV": 0.14, "onset_of_direct_absorption_at_10_per_μm_eV": 5.04, "direct_absorption_at_589_nm_per_μm": 0, "efficiency_of_an_ideal_solar_cell_0.5_μm_thick_by_direct_absorption_percent": 0.0}, "ground_state": {"method": "r²SCAN+rVV10", "program": "dft", "energy_above_hull_meV_per_atom": 69, "magnetic_order": "none"}, "notes_on_the_results": {"notes": ["Every transition is moved up by 0.56 eV, which makes the least direct gap 4.17 eV, as in HSE06. The band gap in HSE06 is 4.05 eV, and without phonons nothing is absorbed between the two.", "The transition across r²SCAN+rVV10's least direct gap, at the zone-boundary point k = (0, 0, 1), is allowed: its Kane energy 2|p|²/m is 3.21 eV, as a mean over polarisations (0.00 along a, 0.00 along b and 9.6 along c).", "Some polarisation reaches 1 per μm at 4.17 eV, and at 5.07 eV all of them do, a spread of 0.90 eV. By axis, it is first reached at 5.07 eV along a, 4.60 eV along b and 4.17 eV along c.", "Up to 11 eV, the mean ε₂, smoothed by 0.1 eV, has peaks of 2.4 at 5.3 eV, 6.3 at 6.7 eV and 3.0 at 9.5 eV.", "Spin–orbit coupling, which is left out, narrows the least direct gap by 0.13 eV, and may move the onsets by as much."]}, "run_times": {"this_property": ["HSE06 single point with band energies (9 atoms, 32 k-points, bands at 4 k-points): 15 s on 16 vCPUs (Intel Xeon).", "r²SCAN+rVV10 single point with independent-particle optics (9 atoms, 64 k-points, 32-point k-mesh for the optics, 94 bands, k·p interpolation between the k-points): 99 s on 4 vCPUs (Intel Xeon).", "r²SCAN+rVV10 single point with independent-particle optics (9 atoms, 64 k-points, 1 k-point for the optics, 24 empty bands): 52 s on 4 vCPUs (Intel Xeon).", "Together these used 14 vCPU-minutes."]}}